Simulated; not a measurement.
{"material": "amorphous Sc₀.₈Zr₀.₂O₁.₆ on monolayer WSe₂", "family": "amorphous insulators on monolayer channels", "design": {"channel": "WSe2", "host": "Sc", "guest": "Zr", "share": 0.2, "nitrogen": 0}, "what": "band alignment of amorphous Sc₀.₈Zr₀.₂O₁.₆ and monolayer WSe₂, as the mean of 15 stacks", "method": "A stack is periodic, with one perfect trigonal prismatic sheet of 12 formula units between the two faces of a film of the insulator. The film was melted and quenched alone by the learned potential PET-MAD, with every mass set to 25 u, and four hydrogens on each face, which extra anions balance (two H₂O in an oxide). Restraints kept it within 21 Å, the anions apart, and each hydrogen on an anion near its face. That potential, with D3's dispersion, laid the sheet on the film and set the stack's height. Then r²SCAN+rVV10 relaxed its atoms for up to about eight steps at Γ, and r²SCAN at one other k-point lined up the sheet and the film's middle by the potentials at their atoms. The insulator's edges are medians over 6 cells of the glass alone, which PET-MAD quenched and r²SCAN relaxed. They are from PBE0 with 1/ε∞ of exact exchange, in one snapshot of PET-MAD's zero-point and 300 K vibrations. The sheet is cut from the 2H crystal, as r²SCAN+rVV10 relaxes that. Its edges are the free sheet's in HSE06, each moved as spin–orbit coupling moves r²SCAN's. The code is our DFT code, but for the crystal, the spin–orbit shifts and the glass's ε∞, which are VASP's. VASP is version 6.6.1, in our patched build r9 for the channel, and our patched build r10 for the permittivity. Stacks and cells of the glass are tested by their structures, with limits of our own, and those that fail are left out of the means. A stack fails if its film flew apart in the melt, if its film is polarised, if it holds a molecule of N₂, or if it partly crystallised. A cell of the glass fails for either of the last two reasons, and also counts as partly crystallised if neighbouring cations' bond-order vectors q₆ overlap by over 0.5 on average. One with a bond between two anions is also run in r²SCAN on 2×2×2 k-points, and fails unless it has a gap of at least 0.5 eV there. Any that fail several tests are counted under only one. The method's own check against measurements was made without these tests. A film counts as polarised if its ions' formal charges, such as −2 for O, add up to a dipole of over 15 e Å, or if its potential varies by over 1 eV with depth. That potential is r²SCAN's at the atoms, less the bulk glass's, averaged over each of six layers 3 Å deep, and without the part that the two surfaces share in the median of this design's films. In 1 of the 6 cells of the glass that count, the conduction edge passes over a different number of empty levels in the snapshot than at rest, so its shift with the vibrations is partly a change of level. PET-MAD gives forces in two ways, as the gradient of its energy and by a quicker direct prediction, which needn't agree with it. The glass alone was quenched with the gradient. The stacks, and the glasses in the method's own check against measurements, were quenched with the direct forces. The optical permittivity is from r²SCAN in VASP.", "check_against_measurements": {"summary": "This method failed its check, against 20 barriers for holes by photoemission on MoS₂ and WS₂ of one or more layers. A change of insulator was 1.31 eV off (root mean square), where 0.5 was allowed and predicting no change gives 1.28. The values were 1.0 eV off, and the worst, one each of TiO₂ and ZnO, 2.5 eV. Three changes of channel on silica were 0.95 eV off, against 0.57. Six conduction edges by internal photoemission were from 0.4 eV too low to 1.4 eV too high. These figures are from before hydrogen was tethered to the anions in the melt. The channel's gap, which the barrier for electrons subtracts, is unchecked, as are the density, the permittivity and the bonds.", "properties": {}}, "caveats": ["A stack has a gap if r²SCAN gives it over 0.3 eV at its one k-point. The others are averaged in, and the mean is unsound if they are the majority.", "By our own rule, a cell is partly crystallised if its cations' strongest Bragg peak is over half a perfect crystal's. Glassy ones have 0.15 to 0.4 of it, and some lie between.", "The hybrid's gaps of these glasses can miss those of real films by about 2 eV either way. Silica's is 9.9 eV against a measured 8.9 (Afanas'ev and Stesmans, 2000).", "The quick quench leaves defects in some films, such as molecules of water, or silicon with under four anions."], "caution": "Some of these results are doubtful; see the notes after them.", "percent_of_stacks_with_a_gap": 100.0, "channel_gap_ev": 1.763, "values": {"electron_barrier_ev": 1.799, "hole_barrier_ev": 2.231, "insulator_gap_ev": 5.792, "density_g_cm3": 4.08, "optical_permittivity": 4.3}, "standard_errors_of_sampling": {"electron_barrier_ev": 0.099, "hole_barrier_ev": 0.09, "insulator_gap_ev": 0.069, "density_g_cm3": 0.029, "optical_permittivity": 0.024}, "standard_deviation_between_stacks_ev": 0.333, "with_the_glass_edges_from": {"r2scan": {"electron_barrier_ev": 1.162, "hole_barrier_ev": 1.367}, "hse06": {"electron_barrier_ev": 1.613, "hole_barrier_ev": 2.049}, "dielectric_dependent_pbe0_at_rest": {"electron_barrier_ev": 1.923, "hole_barrier_ev": 2.348}}, "tests_of_the_structures": {"stacks": {"calculated": 16, "passed": 15, "partly_crystallised": 1}, "cells_of_the_glass": {"calculated": 6, "passed": 6}}, "estimate_for_four_sheets": {"how": "No such stack was calculated. Four free sheets' edges are placed by the potentials at their outermost sheet's atoms, in the monolayer's line-up. They are from a 6×6 k-mesh, which can widen the gap by about 0.1 eV.", "electron_barrier_ev": 1.915, "hole_barrier_ev": 2.288, "channel_gap_ev": 1.59}, "definitions": "The barrier for holes is the channel's valence edge less the insulator's, and that for electrons is the insulator's conduction edge less the channel's. By our own rule, the glass's valence edge passes over one filled level for every 20 anions, which in oxides usually puts it 0.2 to 0.7 eV under the highest, and with nitrogen can put it further. Its conduction edge passes over up to as many empty levels that are spread over fewer than ten atoms.", "notes_on_the_results": {"caveats": ["The barriers rest on the dipoles of the film's faces, which the potential and the assumed amount of hydrogen set, and the standard errors leave that out. The potential feels no long-range field, and nothing keeps a film unpolarised. So a stack's barriers are for the film's middle, between faces whose own can differ by up to 1 eV in the stacks that count. An insulator that is grown on a sheet may meet it quite differently, and its screening of the sheet's gap isn't included."]}, "run_times": ["r²SCAN and HSE06 on the channel in our DFT code, 2 runs (3 to 12 atoms): 24 to 45 s each on 16 vCPUs (AMD EPYC, Intel Xeon).", "melt and quench of the film with PET-MAD, 16 runs (142 atoms): 1,875 to 2,496 s each on 4 vCPUs (AMD EPYC).", "relaxation of the sheet on the film with PET-MAD and D3, 16 runs (178 atoms): 267 to 753 s each on 4 vCPUs (AMD EPYC, Intel Xeon).", "r²SCAN+rVV10 relaxation of the stack in our DFT code, 16 runs (178 atoms): 90 to 401 s each on 16 vCPUs (AMD EPYC, Intel Xeon).", "melt, quench and vibrations of the glass with PET-MAD, on its energy's gradient, 6 runs (104 atoms): 3,271 to 3,430 s each on 4 vCPUs (AMD EPYC).", "r²SCAN relaxation of the glass in our DFT code, 6 runs (104 atoms): 71 to 165 s each on 16 vCPUs (AMD EPYC, Intel Xeon).", "levels of the glass in our DFT code, once with HSE06 and twice with dielectric-dependent PBE0, 6 runs (104 atoms): 218 to 514 s each on 16 vCPUs (AMD EPYC, Intel Xeon)."]}